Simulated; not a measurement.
{"formula": "PtP2", "space_group": "Pa-3", "property": "orbital make-up of the electronic states", "method": {"name": "r²SCAN, with Löwdin's projections of the states", "program": "our DFT code", "known_error": "In our tests on 61 crystals, our DFT code and VASP agreed within 0.05 eV on a centre and 1 point on a share nine times in ten, but another choice of orbitals often changes a share by 10 to 60% of itself, and typically moves a centre by 0.1 eV, or by 0.3 for an early metal's d and 0.7 for a metal's p."}, "notes": ["Our DFT code projects the states on free atoms' orbitals, made orthogonal by Löwdin's method, and our own script averages over energy, so counts and shares are approximate.", "A shell's centre is the mean energy of the middle 80% of its filled states, over all its element's atoms, and its marks are the means around their 10% and 90% points. Its count includes its share of the bonds, so a formally empty shell has one too.", "Energies are from the valence-band top, and states are counted down to −12 eV, or −17 for P 3p. A shell may have gaps between its marks, so its centre is a mean and needn't be a level. Weight in a distant band can pull a mark far out, and the centre too.", "The shares of the highest filled and the lowest empty state are means over any states that are degenerate with them. Those within 0.3 eV can differ, since a flatter band nearby can outweigh that state.", "The rest of the states lies in shells that aren't named, such as most elements' outer s, or in no orbital, as between the atoms. Most metals' empty p shells aren't projected on, so their neighbours' counts and shares take in part of that weight.", "These states are calculated without spin–orbit coupling, which would split Pt 5d.", "The remaining notes are on the crystal's structure and ground state.", "The gap in r²SCAN is typically 20 to 30% too narrow, by our tests."], "caution": "The crystal's structure or ground state is in some doubt; see the notes after the results.", "values": {"filled_shells": {"Pt 5d": {"electrons_per_atom": 8.6, "centre_eV": -4.59, "lower_mark_eV": -7.0, "upper_mark_eV": -2.7}, "P 3p": {"electrons_per_atom": 3.5, "centre_eV": -4.16, "lower_mark_eV": -8.5, "upper_mark_eV": -1.0}}, "shares_within_0.3_eV_of_the_valence_band_top_percent": {"P 3p": 86, "Pt 5d": 5, "the rest": 9}, "shares_within_0.3_eV_of_the_conduction_band_bottom_percent": {"P 3p": 41, "Pt 5d": 34, "the rest": 25}, "shares_of_the_highest_filled_state_percent": {"P 3p": 89, "Pt 5d": 3, "the rest": 8}, "shares_of_the_lowest_empty_state_percent": {"Pt 5d": 45, "P 3p": 20, "the rest": 35}}, "structure": {"cell": {"a": 5.725}, "sites": [["Pt", "4a", 0, 0, 0], ["P", "8c", 0.3901, 0.3901, 0.3901]], "relaxed_in": "r²SCAN", "starting_structure": "a measured one from the Crystallography Open Database"}, "ground_state": {"method": "r²SCAN", "program": "our DFT code", "energy_above_hull_meV_per_atom": 0, "magnetic_order": "none"}, "notes_on_the_results": {"notes": ["The remaining notes are on the crystal's structure and ground state.", "Learned potentials relaxed some other structures of this formula and put them higher, and DFT didn't calculate them, so one may still be lower."]}, "run_times": {"this_property": ["Our DFT code, r²SCAN single point with density of states (12 atoms, 5×5×5 k-mesh, 10×10×10 k-mesh for the density of states): 6 s on 16 vCPUs (AMD EPYC)."]}}